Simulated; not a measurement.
{"formula": "SrCaAl2Si2N6", "space_group": "P1", "property": "piezoelectric response", "method": {"name": "r²SCAN, from the Berry phases and stresses of strained cells, the Born charges and the vibrations at Γ, at 0 K", "program": "dft", "known_error": "In our tests of r²SCAN on three crystals like wurtzite, d₃₃ was 2 to 20% from the measured one, and a soft crystal's coefficients, or those whose electrons' and atoms' parts largely cancel, can be much further off."}, "notes": ["The coefficients are the independent ones of one domain, in Voigt's notation, with x along a and y in the plane of a and b. e is for a held strain, and d for a free crystal. Both change sign in the inverted crystal.", "The remaining notes are on the crystal's structure and ground state.", "The gap in r²SCAN is typically 20 to 30% too narrow, by our tests."], "values": {"largest_longitudinal_e_C_per_m2": 0.75, "largest_longitudinal_d_pC_per_N": 3.7, "largest_shear_d_pC_per_N": 8.2, "size_of_hydrostatic_d_pC_per_N": 2.2, "largest_longitudinal_g_mV_m_per_N": 36.0, "largest_thickness_coupling_k2_percent": 1.8, "largest_shear_thickness_coupling_k2_percent": 4.5, "largest_clamped_film_e31f_C_per_m2": 0.85, "largest_harvesting_figure_GPa": 7.2, "e_C_per_m2": {"e11": 0.15, "e12": -0.4, "e13": -0.3, "e14": 0.12, "e15": 0.17, "e16": 0.01, "e21": 0.1, "e22": -0.17, "e23": -0.37, "e24": 0.02, "e25": 0.23, "e26": -0.42, "e31": 0.19, "e32": -0.39, "e33": -0.61, "e34": 0.01, "e35": -0.35, "e36": 0.3}, "d_pC_per_N": {"d11": 0.8, "d12": -1.1, "d13": -0.8, "d14": 0.7, "d15": 1.7, "d16": -0.2, "d21": 0.7, "d22": -0.3, "d23": -1.3, "d24": 0.0, "d25": 3.2, "d26": -4.7, "d31": 1.3, "d32": -0.5, "d33": -2.4, "d34": 0.0, "d35": -4.3, "d36": 3.8}}, "structure": {"cell": {"a": 5.109, "b": 5.681, "c": 5.717, "alpha": 119.87, "beta": 90.1, "gamma": 90.16}, "sites": [["Sr", "1a", 0, 0, 0], ["Ca", "1a", 0.4976, 0.6258, 0.6131], ["Al", "1a", 0.0228, 0.3047, 0.6474], ["Al", "1a", 0.525, 0.3474, 0.9887], ["Si", "1a", 0.0177, 0.6563, 0.2974], ["Si", "1a", 0.5205, 0.994, 0.3427], ["N", "1a", 0.3559, 0.683, 0.2365], ["N", "1a", 0.3806, 0.23, 0.6487], ["N", "1a", 0.4995, 0.084, 0.0949], ["N", "1a", 0.8534, 0.9676, 0.419], ["N", "1a", 0.8781, 0.4379, 0.9872], ["N", "1a", 0.991, 0.5526, 0.5306]], "relaxed_in": "r²SCAN", "starting_structure": "a calculated one from the Materials Project"}, "ground_state": {"method": "r²SCAN", "program": "dft", "energy_above_hull_meV_per_atom": 12, "magnetic_order": "none"}, "notes_on_the_results": {"notes": ["Elastic constants, with the atoms free and no field: C₁₁ = 367, C₁₂ = 81.6, C₁₃ = 97.6, C₂₂ = 308, C₂₃ = 130, C₃₃ = 287, C₄₄ = 102, C₅₅ = 97.2 and C₆₆ = 99.2 GPa, among others.", "The longitudinal e is largest in size along (x, y, z) = (0.27, 0.00, 0.96), at −0.75 C/m². Of that, +0.19 comes from the electrons with the atoms held, and −0.94 from the atoms' shifts.", "A plate's most nearly longitudinal thickness vibration has a coupling k² of up to 1.8%, with the plate's normal along (x, y, z) = (0.39, −0.31, 0.87). Along it, the static permittivity with the cell held is 12.0, and the stiffness against stretching is 276 GPa. A shear thickness vibration's k² is up to 4.5%, with the normal along (x, y, z) = (−0.05, −0.83, 0.56). Its motion is along (x, y, z) = (0.96, −0.16, −0.21), with an e of 0.63 C/m² in size and a stiffness at zero field of 85.0 GPa. The static permittivity along that normal is 11.1.", "In a film that its substrate holds in the plane, the transverse coefficient e₃₁,f, which is the charge on its faces for a stretch in the plane, is up to 0.85 C/m² in size, with the film's normal along (x, y, z) = (−0.51, −0.62, 0.60). With that normal, e₃₁,f is −0.85 C/m² for a stretch along (x, y, z) = (0.86, −0.32, 0.40), against −0.25 for one across that. Of the −0.85, +0.21 comes from the electrons with the atoms held, and −1.06 from the atoms' shifts. The harvesting figure e₃₁,f²/ε is up to 7.2 GPa, with the normal along (x, y, z) = (−0.51, −0.63, 0.59), where the film's relative permittivity is 11.4.", "In size, the largest longitudinal d is 3.7 pC/N, along (x, y, z) = (−0.60, −0.60, 0.52). The largest voltage coefficient g of a plate with electrodes on its faces, which is d over the free crystal's permittivity, both along its normal, is 36.0 mV m/N, along (x, y, z) = (−0.61, −0.61, 0.52). The largest shear coefficient of any cut is 8.2 pC/N in size, with the field along (x, y, z) = (−0.07, −0.68, 0.73), and the shear in a plane that contains the field. The hydrostatic coefficient, which is the polarisation that an equal pressure on all sides gives, is 2.2 pC/N in size."]}, "run_times": {"this_property": ["r²SCAN DFPT Γ-point phonons, permittivity and Born charges with their ground state (12 atoms, 64 k-points, further k-points of its own for the field's response): 43 s on 16 vCPUs (AMD EPYC).", "r²SCAN single point with Berry-phase polarisation, 13 runs (12 atoms, 5×5×5 k-mesh): 15 to 26 s each on 4 vCPUs (AMD EPYC), summing to 4.0 min.", "Together these used 27 vCPU-minutes."]}}